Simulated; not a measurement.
{"material": "amorphous SiO₂ on Ga₂AsSb", "family": "amorphous insulators on silicon, germanium and other cubic channels", "design": {"channel": "Ga2AsSb", "host": "Si", "guest": null, "share": 0.1, "nitrogen": 0}, "what": "one periodic stack of amorphous SiO₂ and Ga₂AsSb(001), with two interfaces", "formula": "Ga48As20O118Sb20Si53", "method": "A stack is periodic, with two abrupt interfaces on Ga₂AsSb(001), and has no native oxide, interlayer, hydrogen or fixed charge. Both of the channel's faces end in Ga. The insulator has just enough extra anions to take the electrons of the faces' cut bonds. The channel is an unstrained, ordered cell of eight atoms, and not a random alloy. The insulator was melted and quenched between the faces by the learned potential PET-MAD, with every mass set to 25 u, under restraints that keep the channel whole, its back bonds free of anions, the anions apart and the film unpolarised. Then r²SCAN relaxed it for up to about eight steps at one k-point, with the channel's inner planes held, and lined up the two sides by the potentials at their atoms. The insulator's edges are medians over 6 cells of the glass alone, which PET-MAD quenched and r²SCAN relaxed. They are from PBE0 with 1/ε∞ of exact exchange, in one snapshot of PET-MAD's zero-point and 300 K vibrations. The channel's edges are HSE06's at r²SCAN's lattice, with the valence edge raised as spin–orbit coupling raises r²SCAN's. The code is our DFT code, but for the channel's lattice and spin–orbit shift and the glass's ε∞, which are VASP's.", "check_against_measurements": {"summary": "This method failed its check, against internal photoemission from one group on 12 channels and photoemission from seven groups on silicon. Between channels, a change in the insulator's conduction edge over the channel's valence edge was 0.68 eV off (root mean square), where 0.5 was allowed and predicting no change gives 0.70. A change of insulator was 0.69 eV off for electrons, against 0.64, and 0.87 for holes, against 0.92. Without silica, both were about twice as far off as predicting no change. Against internal photoemission, the conduction edges of insulators other than silica lay 0.5 eV too low on silicon, on average, and 0.5 eV too high on germanium. Barriers for holes were 0.7 eV too high on average, and Al₂O₃'s and HfO₂'s on silicon 0.9 to 2.3 eV too high. Nine of the alloy channels weren't compared, SiGe among them. The channel's gap, which the barrier for electrons subtracts, is unchecked, as are the density, the permittivity and the bonds.", "properties": {}}, "caveats": ["The potential feels no long-range field, and it sets where the ions near the interface end up, and so the interface's dipole. Melting eight pairs again in r²SCAN moved their mean barriers by up to 0.7 eV, and the standard errors leave that out.", "A stack has a gap if r²SCAN gives it over 0.3 eV at its one k-point. The others are averaged in, and the mean is unsound if they are the majority.", "By our own rule, a cell is partly crystallised if its cations' strongest Bragg peak is over half a perfect crystal's. Glassy ones have 0.15 to 0.4 of it, and some lie between.", "The hybrid's gaps of these glasses can miss those of real films by about 2 eV either way. Silica's is 9.9 eV against a measured 8.9 (Afanas'ev and Stesmans, 2000)."], "this_stack": {"electron_barrier_ev": 4.173, "hole_barrier_ev": 5.252, "r2scan_gap_at_one_k_point_ev": 0.067}, "mean_of_all_stacks": {"electron_barrier_ev": 3.805, "hole_barrier_ev": 5.62, "percent_with_a_gap": 80.0}, "partly_crystallised": false, "strongest_bragg_peak_of_the_cations": 0.192, "mean_atom_of_the_channel_faces": {"bonds_to_insulator_anions": 1.938, "bonds_to_insulator_cations": 0.062, "bonds_along_the_face": 0.0, "share_with_under_four_bonds": 0.188}, "largest_force_left_ev_angstrom": 0.463, "quench_ps": 13.8, "structure_from_learned_potential": {"lattice_angstrom": [[11.814, 0.0, 0.0], [0.0, 11.814, 0.0], [0.0, 0.0, 34.458]], "sites_fractional": [["Ga", 0.0316, 0.99, 0.4125], ["Ga", 0.2686, 0.2807, 0.4364], ["Ga", 0.9706, 0.4722, 0.425], ["Ga", 0.245, 0.691, 0.4479], ["Ga", 0.5263, 0.0878, 0.4406], ["Ga", 0.7913, 0.2598, 0.4416], ["Ga", 0.5128, 0.4632, 0.4277], ["Ga", 0.7391, 0.7597, 0.4092], ["As", 0.1263, 0.3743, 0.389], ["Sb", 0.3731, 0.1386, 0.3884], ["As", 0.1458, 0.853, 0.3806], ["Sb", 0.3848, 0.6248, 0.3924], ["As", 0.6353, 0.3621, 0.3821], ["Sb", 0.8751, 0.125, 0.387], ["As", 0.6148, 0.9043, 0.3871], ["Sb", 0.8835, 0.6265, 0.3779], ["Ga", 0.012, 0.2501, 0.3443], ["Ga", 0.2394, 0.9985, 0.3424], ["Ga", 0.0168, 0.7559, 0.3388], ["Ga", 0.243, 0.5037, 0.3461], ["Ga", 0.5116, 0.2533, 0.3418], ["Ga", 0.7417, 0.0042, 0.3423], ["Ga", 0.5098, 0.7575, 0.3454], ["Ga", 0.7344, 0.4989, 0.342], ["As", 0.125, 0.125, 0.3], ["Sb", 0.375, 0.375, 0.3], ["As", 0.125, 0.625, 0.3], ["Sb", 0.375, 0.875, 0.3], ["As", 0.625, 0.125, 0.3], ["Sb", 0.875, 0.375, 0.3], ["As", 0.625, 0.625, 0.3], ["Sb", 0.875, 0.875, 0.3], ["Ga", 0.0087, 0.0, 0.2571], ["Ga", 0.2413, 0.25, 0.2571], ["Ga", 0.0087, 0.5, 0.2571], ["Ga", 0.2413, 0.75, 0.2571], ["Ga", 0.5087, 0.0, 0.2571], ["Ga", 0.7413, 0.25, 0.2571], ["Ga", 0.5087, 0.5, 0.2571], ["Ga", 0.7413, 0.75, 0.2571], ["As", 0.125, 0.375, 0.2143], ["Sb", 0.375, 0.125, 0.2143], ["As", 0.125, 0.875, 0.2143], ["Sb", 0.375, 0.625, 0.2143], ["As", 0.625, 0.375, 0.2143], ["Sb", 0.875, 0.125, 0.2143], ["As", 0.625, 0.875, 0.2143], ["Sb", 0.875, 0.625, 0.2143], ["Ga", 0.0087, 0.25, 0.1714], ["Ga", 0.2413, 0.0, 0.1714], ["Ga", 0.0087, 0.75, 0.1714], ["Ga", 0.2413, 0.5, 0.1714], ["Ga", 0.5087, 0.25, 0.1714], ["Ga", 0.7413, 0.0, 0.1714], ["Ga", 0.5087, 0.75, 0.1714], ["Ga", 0.7413, 0.5, 0.1714], ["As", 0.125, 0.125, 0.1286], ["Sb", 0.375, 0.375, 0.1286], ["As", 0.125, 0.625, 0.1286], ["Sb", 0.375, 0.875, 0.1286], ["As", 0.625, 0.125, 0.1286], ["Sb", 0.875, 0.375, 0.1286], ["As", 0.625, 0.625, 0.1286], ["Sb", 0.875, 0.875, 0.1286], ["Ga", 0.0006, 0.0099, 0.0844], ["Ga", 0.2311, 0.258, 0.0845], ["Ga", 0.0073, 0.5031, 0.0837], ["Ga", 0.2456, 0.7419, 0.0871], ["Ga", 0.501, 0.0089, 0.0899], ["Ga", 0.7479, 0.2448, 0.0841], ["Ga", 0.5047, 0.5058, 0.0852], ["Ga", 0.7364, 0.7495, 0.0842], ["As", 0.1301, 0.3909, 0.039], ["Sb", 0.3691, 0.1291, 0.0472], ["As", 0.1232, 0.8689, 0.0501], ["Sb", 0.3762, 0.6326, 0.0392], ["As", 0.6147, 0.3672, 0.0481], ["Sb", 0.8854, 0.1389, 0.0357], ["As", 0.6028, 0.8798, 0.0499], ["Sb", 0.8639, 0.6178, 0.0397], ["Ga", 0.0116, 0.3057, 0.9874], ["Ga", 0.2435, 0.9892, 0.0102], ["Ga", 0.0407, 0.7174, 0.0111], ["Ga", 0.2361, 0.529, 0.991], ["Ga", 0.5194, 0.2293, 0.0035], ["Ga", 0.7085, 0.0152, 0.0129], ["Ga", 0.4624, 0.8069, 0.9997], ["Ga", 0.7089, 0.4898, 0.0025], ["Si", 0.1379, 0.6802, 0.5693], ["O", 0.5795, 0.9609, 0.8375], ["Si", 0.2803, 0.2591, 0.6628], ["O", 0.2476, 0.804, 0.7661], ["O", 0.6978, 0.7834, 0.859], ["O", 0.505, 0.0988, 0.4931], ["O", 0.9725, 0.4326, 0.5238], ["Si", 0.1093, 0.2082, 0.9064], ["Si", 0.5576, 0.4573, 0.5125], ["O", 0.6993, 0.6807, 0.5953], ["O", 0.9137, 0.998, 0.7684], ["O", 0.1293, 0.6364, 0.981], ["O", 0.8129, 0.4694, 0.894], ["Si", 0.7651, 0.0114, 0.6679], ["O", 0.8827, 0.6697, 0.8757], ["O", 0.219, 0.5853, 0.7788], ["Si", 0.8978, 0.8101, 0.6859], ["O", 0.8498, 0.621, 0.5077], ["O", 0.763, 0.0523, 0.9157], ["O", 0.727, 0.8744, 0.7719], ["O", 0.8208, 0.261, 0.9114], ["Si", 0.5429, 0.713, 0.7909], ["O", 0.8516, 0.1098, 0.6545], ["O", 0.2672, 0.63, 0.5683], ["O", 0.1389, 0.0649, 0.9814], ["O", 0.2009, 0.3438, 0.638], ["Si", 0.8975, 0.4565, 0.7855], ["O", 0.6428, 0.8996, 0.5823], ["O", 0.6191, 0.4914, 0.6234], ["Si", 0.3529, 0.1052, 0.5933], ["O", 0.3029, 0.4846, 0.9466], ["O", 0.0559, 0.4979, 0.6638], ["O", 0.6154, 0.1182, 0.9934], ["O", 0.0559, 0.0816, 0.9091], ["O", 0.5207, 0.8489, 0.6419], ["Si", 0.0732, 0.6317, 0.6558], ["O", 0.4765, 0.0421, 0.5964], ["O", 0.8394, 0.5362, 0.8184], ["Si", 0.1331, 0.9198, 0.4892], ["O", 0.6946, 0.1774, 0.5312], ["O", 0.153, 0.8169, 0.5699], ["Si", 0.5781, 0.8278, 0.8448], ["O", 0.516, 0.5565, 0.9352], ["Si", 0.5347, 0.762, 0.6781], ["O", 0.6472, 0.0289, 0.6455], ["O", 0.8946, 0.2445, 0.5567], ["O", 0.1986, 0.3898, 0.7423], ["Si", 0.2897, 0.7619, 0.6744], ["O", 0.155, 0.3965, 0.8155], ["O", 0.6276, 0.5098, 0.5486], ["O", 0.9846, 0.1291, 0.7142], ["O", 0.7527, 0.0218, 0.7152], ["O", 0.1354, 0.9928, 0.7487], ["Si", 0.8919, 0.9036, 0.5246], ["O", 0.3137, 0.7591, 0.6283], ["O", 0.0585, 0.6377, 0.5348], ["Si", 0.6053, 0.5812, 0.588], ["Si", 0.8186, 0.9514, 0.9408], ["O", 0.4371, 0.5226, 0.5146], ["O", 0.0218, 0.5618, 0.4637], ["O", 0.7964, 0.5036, 0.6751], ["O", 0.7385, 0.9111, 0.975], ["Si", 0.8859, 0.5393, 0.8633], ["O", 0.5047, 0.1338, 0.8005], ["O", 0.64, 0.2101, 0.4554], ["O", 0.3749, 0.5742, 0.8792], ["O", 0.1006, 0.0158, 0.4577], ["Si", 0.7816, 0.7428, 0.8939], ["O", 0.3109, 0.9768, 0.9008], ["O", 0.7028, 0.4163, 0.9568], ["O", 0.084, 0.6435, 0.6098], ["O", 0.3726, 0.8252, 0.5606], ["O", 0.6296, 0.4266, 0.7009], ["O", 0.5232, 0.7731, 0.9535], ["O", 0.614, 0.2322, 0.9222], ["Si", 0.007, 0.0069, 0.7336], ["O", 0.0129, 0.4878, 0.8625], ["Si", 0.7673, 0.4067, 0.7088], ["O", 0.3325, 0.8949, 0.9751], ["O", 0.8165, 0.7478, 0.7179], ["O", 0.3687, 0.4018, 0.4537], ["Si", 0.1471, 0.4698, 0.7757], ["Si", 0.3559, 0.7076, 0.8749], ["O", 0.2663, 0.8836, 0.6965], ["O", 0.4727, 0.7808, 0.8692], ["Si", 0.2758, 0.2825, 0.7302], ["O", 0.7062, 0.6737, 0.9245], ["O", 0.2452, 0.5743, 0.4807], ["O", 0.9652, 0.7086, 0.6667], ["O", 0.8157, 0.2812, 0.7013], ["O", 0.1004, 0.2746, 0.9462], ["O", 0.1683, 0.8019, 0.4693], ["O", 0.5362, 0.3204, 0.5168], ["Si", 0.2564, 0.902, 0.5598], ["O", 0.998, 0.282, 0.6594], ["O", 0.2362, 0.9589, 0.5175], ["O", 0.0498, 0.2664, 0.8693], ["O", 0.1825, 0.678, 0.6806], ["Si", 0.9755, 0.5621, 0.5076], ["O", 0.6398, 0.6737, 0.7617], ["Si", 0.0686, 0.3815, 0.639], ["Si", 0.3252, 0.0972, 0.8783], ["Si", 0.4069, 0.4942, 0.9169], ["O", 0.9159, 0.4027, 0.9629], ["O", 0.43, 0.2551, 0.9617], ["Si", 0.7192, 0.1739, 0.9011], ["O", 0.2621, 0.0025, 0.5915], ["O", 0.8339, 0.8405, 0.4868], ["O", 0.6707, 0.7493, 0.5261], ["O", 0.3626, 0.3244, 0.6949], ["O", 0.9401, 0.979, 0.9614], ["O", 0.1362, 0.8876, 0.9378], ["Si", 0.8311, 0.1644, 0.5252], ["Si", 0.238, 0.2539, 0.5265], ["O", 0.0158, 0.5065, 0.7671], ["O", 0.4108, 0.7204, 0.6928], ["O", 0.2429, 0.2096, 0.4821], ["O", 0.8146, 0.8847, 0.658], ["Si", 0.3646, 0.7107, 0.5871], ["O", 0.2097, 0.198, 0.699], ["Si", 0.4803, 0.2537, 0.9184], ["O", 0.7136, 0.0852, 0.7885], ["O", 0.2398, 0.1916, 0.894], ["Si", 0.814, 0.3865, 0.9319], ["O", 0.3257, 0.1879, 0.5563], ["O", 0.805, 0.4398, 0.7521], ["O", 0.4468, 0.1496, 0.889], ["Si", 0.7159, 0.7923, 0.5683], ["O", 0.8682, 0.2002, 0.4824], ["O", 0.939, 0.3437, 0.8091], ["Si", 0.2721, 0.8798, 0.9312], ["Si", 0.001, 0.3312, 0.554], ["O", 0.0229, 0.3938, 0.5953], ["Si", 0.0674, 0.0043, 0.9474], ["Si", 0.9138, 0.2014, 0.6825], ["Si", 0.0415, 0.3692, 0.8404], ["O", 0.3117, 0.0797, 0.8315], ["O", 0.9849, 0.9002, 0.7048], ["O", 0.8476, 0.8306, 0.5623], ["O", 0.8546, 0.0316, 0.5323], ["O", 0.3531, 0.9999, 0.7605], ["O", 0.8403, 0.3997, 0.4328], ["O", 0.4451, 0.3735, 0.8987], ["O", 0.1097, 0.2519, 0.5435], ["O", 0.324, 0.2191, 0.7682], ["Si", 0.6176, 0.0873, 0.8221], ["O", 0.3424, 0.1749, 0.6334], ["O", 0.2671, 0.3885, 0.5242], ["Si", 0.5921, 0.2029, 0.502], ["O", 0.6009, 0.8316, 0.712], ["O", 0.4815, 0.642, 0.5906], ["O", 0.6979, 0.694, 0.4535], ["Si", 0.7013, 0.7806, 0.7391], ["O", 0.2968, 0.757, 0.9133], ["Si", 0.5949, 0.6569, 0.9517], ["Si", 0.5676, 0.9566, 0.6161], ["Si", 0.7784, 0.9993, 0.7609], ["O", 0.6121, 0.6496, 0.6737], ["Si", 0.2515, 0.9223, 0.742], ["Si", 0.3729, 0.1076, 0.7903], ["Si", 0.7642, 0.7197, 0.493], ["Si", 0.2863, 0.6962, 0.7908], ["O", 0.606, 0.4778, 0.4696], ["O", 0.8458, 0.8499, 0.9112], ["O", 0.4214, 0.667, 0.7805], ["O", 0.6778, 0.1583, 0.856], ["O", 0.28, 0.7269, 0.8362], ["O", 0.0242, 0.9001, 0.5167], ["Si", 0.3251, 0.474, 0.494], ["O", 0.6315, 0.6231, 0.9954], ["Si", 0.6587, 0.522, 0.6669]]}, "structure_after_r2scan": {"lattice_angstrom": [[11.814, 0.0, 0.0], [0.0, 11.814, 0.0], [0.0, 0.0, 34.458]], "sites_fractional": [["Ga", 0.041, 0.9774, 0.4156], ["Ga", 0.2803, 0.2675, 0.438], ["Ga", 0.98, 0.4607, 0.4228], ["Ga", 0.2021, 0.6389, 0.4534], ["Ga", 0.5469, 0.0638, 0.4365], ["Ga", 0.8183, 0.2369, 0.4439], ["Ga", 0.5113, 0.4597, 0.4299], ["Ga", 0.7477, 0.7563, 0.4112], ["As", 0.1344, 0.3631, 0.3884], ["Sb", 0.3841, 0.1321, 0.3892], ["As", 0.1553, 0.8513, 0.3796], ["Sb", 0.3657, 0.6172, 0.3967], ["As", 0.6347, 0.3655, 0.3825], ["Sb", 0.8876, 0.1131, 0.3863], ["As", 0.6203, 0.8984, 0.3887], ["Sb", 0.8896, 0.6221, 0.3791], ["Ga", 0.0141, 0.2475, 0.3436], ["Ga", 0.2432, 0.0023, 0.3426], ["Ga", 0.019, 0.7566, 0.3394], ["Ga", 0.2434, 0.4995, 0.3458], ["Ga", 0.5131, 0.2534, 0.3422], ["Ga", 0.7425, 0.0032, 0.3425], ["Ga", 0.499, 0.7493, 0.3477], ["Ga", 0.7364, 0.5, 0.3421], ["As", 0.125, 0.125, 0.3], ["Sb", 0.375, 0.375, 0.3], ["As", 0.125, 0.625, 0.3], ["Sb", 0.375, 0.875, 0.3], ["As", 0.625, 0.125, 0.3], ["Sb", 0.875, 0.375, 0.3], ["As", 0.625, 0.625, 0.3], ["Sb", 0.875, 0.875, 0.3], ["Ga", 0.0087, 0.0, 0.2571], ["Ga", 0.2413, 0.25, 0.2571], ["Ga", 0.0087, 0.5, 0.2571], ["Ga", 0.2413, 0.75, 0.2571], ["Ga", 0.5087, 0.0, 0.2571], ["Ga", 0.7413, 0.25, 0.2571], ["Ga", 0.5087, 0.5, 0.2571], ["Ga", 0.7413, 0.75, 0.2571], ["As", 0.125, 0.375, 0.2143], ["Sb", 0.375, 0.125, 0.2143], ["As", 0.125, 0.875, 0.2143], ["Sb", 0.375, 0.625, 0.2143], ["As", 0.625, 0.375, 0.2143], ["Sb", 0.875, 0.125, 0.2143], ["As", 0.625, 0.875, 0.2143], ["Sb", 0.875, 0.625, 0.2143], ["Ga", 0.0087, 0.25, 0.1714], ["Ga", 0.2413, 0.0, 0.1714], ["Ga", 0.0087, 0.75, 0.1714], ["Ga", 0.2413, 0.5, 0.1714], ["Ga", 0.5087, 0.25, 0.1714], ["Ga", 0.7413, 0.0, 0.1714], ["Ga", 0.5087, 0.75, 0.1714], ["Ga", 0.7413, 0.5, 0.1714], ["As", 0.125, 0.125, 0.1286], ["Sb", 0.375, 0.375, 0.1286], ["As", 0.125, 0.625, 0.1286], ["Sb", 0.375, 0.875, 0.1286], ["As", 0.625, 0.125, 0.1286], ["Sb", 0.875, 0.375, 0.1286], ["As", 0.625, 0.625, 0.1286], ["Sb", 0.875, 0.875, 0.1286], ["Ga", 0.0014, 0.0088, 0.0842], ["Ga", 0.2349, 0.2544, 0.0844], ["Ga", 0.009, 0.5008, 0.0834], ["Ga", 0.2484, 0.7387, 0.0876], ["Ga", 0.5029, 0.0069, 0.0892], ["Ga", 0.7505, 0.2416, 0.0839], ["Ga", 0.5085, 0.5025, 0.0853], ["Ga", 0.7389, 0.7462, 0.0841], ["As", 0.1337, 0.3869, 0.0393], ["Sb", 0.369, 0.1225, 0.0455], ["As", 0.1222, 0.862, 0.0508], ["Sb", 0.3792, 0.6284, 0.0396], ["As", 0.6136, 0.3597, 0.0478], ["Sb", 0.8874, 0.1356, 0.0343], ["As", 0.6043, 0.874, 0.0494], ["Sb", 0.8646, 0.6132, 0.0386], ["Ga", 0.0239, 0.2976, 0.9864], ["Ga", 0.2442, 0.9763, 0.0105], ["Ga", 0.0439, 0.7108, 0.0111], ["Ga", 0.242, 0.5227, 0.9916], ["Ga", 0.5221, 0.2206, 0.0023], ["Ga", 0.713, 0.0065, 0.0118], ["Ga", 0.4663, 0.7975, 0.9986], ["Ga", 0.7136, 0.4794, 0.0028], ["Si", 0.1539, 0.6467, 0.5719], ["O", 0.5929, 0.9412, 0.839], ["Si", 0.2882, 0.2294, 0.662], ["O", 0.2535, 0.7759, 0.7639], ["O", 0.6922, 0.7477, 0.8588], ["O", 0.5227, 0.0781, 0.4889], ["O", 0.9938, 0.409, 0.5211], ["Si", 0.1175, 0.1963, 0.9081], ["Si", 0.5757, 0.4351, 0.5132], ["O", 0.7162, 0.6496, 0.5981], ["O", 0.9263, 0.9757, 0.7689], ["O", 0.1347, 0.6293, 0.9821], ["O", 0.8217, 0.4574, 0.8916], ["Si", 0.7752, 0.9814, 0.6689], ["O", 0.8891, 0.6598, 0.8763], ["O", 0.2222, 0.5601, 0.7803], ["Si", 0.9076, 0.7792, 0.6877], ["O", 0.8742, 0.6002, 0.5031], ["O", 0.7595, 0.0465, 0.9166], ["O", 0.7416, 0.8481, 0.7733], ["O", 0.825, 0.2506, 0.9098], ["Si", 0.5456, 0.6922, 0.7909], ["O", 0.8595, 0.0807, 0.6546], ["O", 0.2816, 0.593, 0.5726], ["O", 0.1322, 0.0482, 0.9838], ["O", 0.2105, 0.3152, 0.6371], ["Si", 0.9045, 0.4365, 0.786], ["O", 0.6527, 0.8661, 0.5843], ["O", 0.6337, 0.4593, 0.6244], ["Si", 0.3632, 0.0729, 0.5928], ["O", 0.3137, 0.4796, 0.9479], ["O", 0.0667, 0.4669, 0.6651], ["O", 0.6262, 0.1165, 0.9925], ["O", 0.0578, 0.0728, 0.9111], ["O", 0.5319, 0.8181, 0.6443], ["Si", 0.084, 0.6013, 0.6576], ["O", 0.4866, 0.01, 0.5979], ["O", 0.8524, 0.5279, 0.8166], ["Si", 0.1352, 0.8871, 0.4903], ["O", 0.7097, 0.1487, 0.5292], ["O", 0.171, 0.7821, 0.5719], ["Si", 0.5791, 0.808, 0.8448], ["O", 0.5276, 0.5421, 0.9304], ["Si", 0.5448, 0.7315, 0.6805], ["O", 0.6566, 0.9978, 0.6469], ["O", 0.9041, 0.2297, 0.5565], ["O", 0.2139, 0.3653, 0.7429], ["Si", 0.3016, 0.7326, 0.6756], ["O", 0.1591, 0.3698, 0.8158], ["O", 0.6502, 0.4813, 0.5496], ["O", 0.9967, 0.1, 0.7125], ["O", 0.7637, 0.9934, 0.7161], ["O", 0.1471, 0.968, 0.748], ["Si", 0.9063, 0.8827, 0.5304], ["O", 0.3309, 0.7258, 0.6301], ["O", 0.0748, 0.6104, 0.5365], ["Si", 0.6229, 0.5501, 0.5892], ["Si", 0.8139, 0.9406, 0.9393], ["O", 0.454, 0.4924, 0.5213], ["O", 0.0558, 0.5429, 0.4626], ["O", 0.8066, 0.4766, 0.6771], ["O", 0.7344, 0.9, 0.9736], ["Si", 0.8958, 0.5309, 0.862], ["O", 0.5154, 0.1068, 0.7986], ["O", 0.6643, 0.1888, 0.453], ["O", 0.3739, 0.5627, 0.8785], ["O", 0.1016, 0.9923, 0.4626], ["Si", 0.7827, 0.7272, 0.894], ["O", 0.3126, 0.9636, 0.901], ["O", 0.7199, 0.4052, 0.9573], ["O", 0.0945, 0.613, 0.6117], ["O", 0.3887, 0.7886, 0.5616], ["O", 0.6408, 0.393, 0.7011], ["O", 0.5238, 0.7575, 0.9523], ["O", 0.6159, 0.231, 0.9192], ["Si", 0.018, 0.98, 0.7336], ["O", 0.0241, 0.482, 0.861], ["Si", 0.7783, 0.3773, 0.71], ["O", 0.3322, 0.8826, 0.9748], ["O", 0.8263, 0.7167, 0.7197], ["O", 0.3744, 0.3911, 0.4575], ["Si", 0.1549, 0.4422, 0.7758], ["Si", 0.3526, 0.6956, 0.8745], ["O", 0.277, 0.8574, 0.6955], ["O", 0.4682, 0.7703, 0.8681], ["Si", 0.2863, 0.2563, 0.7295], ["O", 0.7168, 0.662, 0.9279], ["O", 0.2659, 0.5631, 0.4928], ["O", 0.976, 0.6781, 0.6686], ["O", 0.8317, 0.2542, 0.7021], ["O", 0.1246, 0.258, 0.949], ["O", 0.141, 0.7716, 0.4656], ["O", 0.5594, 0.2976, 0.5137], ["Si", 0.2726, 0.8646, 0.5585], ["O", 0.006, 0.2515, 0.6562], ["O", 0.2525, 0.9081, 0.5144], ["O", 0.0496, 0.2626, 0.8747], ["O", 0.1936, 0.6491, 0.6818], ["Si", 0.9983, 0.5399, 0.5064], ["O", 0.649, 0.648, 0.7653], ["Si", 0.0785, 0.3542, 0.6382], ["Si", 0.3298, 0.0805, 0.877], ["Si", 0.4111, 0.4838, 0.9158], ["O", 0.9367, 0.3913, 0.9572], ["O", 0.4325, 0.2418, 0.9602], ["Si", 0.7209, 0.167, 0.8999], ["O", 0.2743, 0.9696, 0.5885], ["O", 0.848, 0.8255, 0.4916], ["O", 0.6922, 0.716, 0.5288], ["O", 0.3726, 0.2944, 0.6936], ["O", 0.9369, 0.9614, 0.9597], ["O", 0.1356, 0.8759, 0.9377], ["Si", 0.847, 0.1395, 0.5267], ["Si", 0.25, 0.2284, 0.5278], ["O", 0.0239, 0.4751, 0.7653], ["O", 0.4206, 0.6933, 0.696], ["O", 0.2534, 0.191, 0.4827], ["O", 0.8247, 0.8541, 0.6597], ["Si", 0.3806, 0.6761, 0.5891], ["O", 0.2163, 0.1735, 0.6988], ["Si", 0.4808, 0.2431, 0.9167], ["O", 0.7259, 0.0601, 0.7891], ["O", 0.241, 0.1753, 0.8896], ["Si", 0.8264, 0.3762, 0.9301], ["O", 0.3377, 0.1575, 0.5562], ["O", 0.8105, 0.4124, 0.7536], ["O", 0.4497, 0.1359, 0.8882], ["Si", 0.7312, 0.7614, 0.5712], ["O", 0.8896, 0.1648, 0.4836], ["O", 0.941, 0.3285, 0.8127], ["Si", 0.2713, 0.8674, 0.9312], ["Si", 0.0149, 0.3099, 0.5534], ["O", 0.0358, 0.3746, 0.5943], ["Si", 0.0651, 0.9908, 0.9483], ["Si", 0.9248, 0.1729, 0.6814], ["Si", 0.0464, 0.3566, 0.8425], ["O", 0.3224, 0.0547, 0.8304], ["O", 0.9942, 0.8697, 0.7066], ["O", 0.8614, 0.805, 0.5668], ["O", 0.874, 0.0111, 0.5398], ["O", 0.3643, 0.9705, 0.7601], ["O", 0.8614, 0.3813, 0.4395], ["O", 0.4405, 0.3613, 0.897], ["O", 0.1212, 0.2255, 0.5446], ["O", 0.3346, 0.1907, 0.7668], ["Si", 0.628, 0.0664, 0.8219], ["O", 0.3464, 0.141, 0.6331], ["O", 0.2803, 0.3626, 0.5285], ["Si", 0.6121, 0.179, 0.4985], ["O", 0.6118, 0.8006, 0.7145], ["O", 0.4991, 0.6102, 0.592], ["O", 0.7118, 0.6859, 0.455], ["Si", 0.7132, 0.752, 0.7416], ["O", 0.294, 0.7446, 0.9129], ["Si", 0.5979, 0.6424, 0.9512], ["Si", 0.5776, 0.9246, 0.6177], ["Si", 0.7908, 0.9734, 0.7619], ["O", 0.6191, 0.6173, 0.6756], ["Si", 0.2616, 0.8956, 0.741], ["Si", 0.3836, 0.0801, 0.7892], ["Si", 0.7834, 0.7011, 0.4939], ["Si", 0.2884, 0.6724, 0.7911], ["O", 0.6119, 0.4713, 0.4701], ["O", 0.8347, 0.8455, 0.9067], ["O", 0.4246, 0.6425, 0.7826], ["O", 0.6821, 0.1456, 0.8547], ["O", 0.2769, 0.7123, 0.8355], ["O", 0.0387, 0.8751, 0.5233], ["Si", 0.3396, 0.4533, 0.5005], ["O", 0.6249, 0.6057, 0.9954], ["Si", 0.6691, 0.4913, 0.6681]]}, "definitions": "The barrier for holes is the channel's valence edge less the insulator's, and that for electrons is the insulator's conduction edge less the channel's. By our own rule, the glass's valence edge passes over one filled level for every 20 anions, which in oxides usually puts it 0.2 to 0.7 eV under the highest, and with nitrogen can put it further. Its conduction edge passes over up to as many empty levels that are spread over fewer than ten atoms.", "run_times": ["r²SCAN and HSE06 on the channel's crystal in our DFT code (8 atoms): 91 s on 16 vCPUs (AMD EPYC).", "melt, quench and vibrations of the glass with PET-MAD, 6 runs (117 atoms): 2,438 to 2,602 s each on 4 vCPUs (AMD EPYC).", "r²SCAN relaxation of the glass in our DFT code, 6 runs (117 atoms): 114 to 294 s each on 16 vCPUs (AMD EPYC, Intel Xeon).", "levels of the glass in our DFT code, once with HSE06 and twice with dielectric-dependent PBE0, 6 runs (117 atoms): 205 to 374 s each on 16 vCPUs (AMD EPYC, Intel Xeon).", "melt and quench of the insulator on the channel with PET-MAD, 10 runs (259 atoms): 709 to 1,507 s each on 16 vCPUs (AMD EPYC, Intel Xeon).", "r²SCAN relaxation of the stack in our DFT code, 10 runs (259 atoms): 212 to 640 s each on 16 vCPUs (AMD EPYC, Intel Xeon)."]}